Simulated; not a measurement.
{"film": "amorphous HfSiO₄", "gas": "CH₃OH", "bond": "Hf–O", "reaction": "Hf–O + CH₃OH → Hf–OCH₃ + H–O", "method": "Plane-wave PAW DFT in VASP 6.6.1, at Γ, in fixed periodic cells with one molecule and no spin. The learned potential PET-MAD, with D3(BJ), proposed paths from each bond's roomiest sides, chose the bonds that DFT repeats, and chose the optimiser's steps. r²SCAN+rVV10 converged every minimum and saddle on its own forces at 400 eV, and relaxed down both sides of each saddle. Vibrations, and the energies that an outcome or a doubt quotes, are also at those settings. The other energies are single points at those structures, at 600 eV and with harder PAW datasets for most non-metals, in r²SCAN+rVV10, r²SCAN, rev-vdW-DF2 and PBE0-D3(BJ), of which the last three may prefer other structures. The top and the products were also tried as a triplet and with opposed spins, in r²SCAN+rVV10.", "cells": "The film is modelled by 6 periodic cells, with no surface, which were chosen from 8 for a low energy, a wide gap and few dangling bonds. First the learned potential PET-MAD-S 1.6 quenched them from the melt at a median of about 70 K/ps, with springs to keep hot anions from pairing. r²SCAN, in an earlier build of our DFT code, then aged each by keeping whichever of over 100 local disturbances lowered it, and r²SCAN+rVV10 relaxed it to zero stress. This record uses 3 of them, with their atoms relaxed again in VASP.", "atoms_in_a_cell": {"Hf": 18, "O": 72, "Si": 18}, "check_against_measurements": "These reactions missed our check against the literature, which is thin, and covers only H₂O and H₂ at Si–O, Ge–O, Si–Si and Si–N. With zero-point energies, r²SCAN+rVV10's lowest energies of reaction were 0.5 to 1.6 eV under four measured enthalpies, in silica, a sodium silicate and amorphous silicon, with one sign right. That mean error of 1.1 eV, or 530% of their size, misses both our first mark of 35% and the looser 0.3 eV that replaced it. Looking afterwards, we found each measured value between our lowest and typical ones, so these quickly made cells' most strained bonds are probably weaker than those that such measurements see. Only two of three measured orders were right, as H₂ came out harder to free from silicon than from its nitride. Two barriers met their mark of 25% on average, which says little: H₂'s release from silicon was 36% too high, and SiO₂'s typical barrier for H₂O matched a value that a model only extrapolates from the growth of cracks.", "known_errors": "In 14 such reactions of small molecules, all four functionals put the top too low against CCSD(T), by 0.16 to 0.23 eV on average (12 to 18%). So their agreement doesn't bound the error, and a rate may be 10³ to 10⁴ times too high at 25 °C, though tunnelling would raise the true one. Their energies of reaction were 0.03 to 0.05 eV off (4 to 8%). At 26 bonds in films, none of them a sulphide or selenide, our second DFT code agreed in r²SCAN+rVV10 to about 0.01 eV (1 to 2%). So did a 2×2×2 mesh, but for In₂O₃ and silicon's Si–Si, where it was 0.05 to 0.08 eV higher (3 to 13%). The search can miss the molecule's lowest pose near a bond, which leaves a barrier too low. The rest is by the learned potential. In a cell twice as wide, tops moved by 0.05 eV on average (3%) and products by 0.08 eV (13%), mostly down. The choice of random bonds leaves a typical value unsure by about 0.2 eV (11% of a top, and 27% of an energy of reaction), and a lowest value depends on these cells' few most strained bonds. The search is less sure in a film with a metal. In three of six such cases, twice the effort found a top or products 0.3 to 0.4 eV lower (about half the lowest values' mean size). It moved medians by up to 0.4 eV (45% of their mean size) for H₂O, and by up to 1.9 eV (160%) for HBr in Al₂O₃, so a large molecule's typical values in a dense film mean little.", "definitions": "The molecule H–Y splits across one of the film's bonds M–X, to give M–Y and X–H. Here M is Hf, X is O, and Y is the molecule's O. At a metal, Y usually ends among several cations, of which M is only one and needn't be the nearest, so a film's different bonds can give much the same products. Energies over the free gas include the strain of making room in a cell of fixed volume, which a surface would spare, and which can outweigh the bonds' own energies in a dense film or for a large molecule. The molecule reacts alone, inside the film. A second molecule, a surface, a charge or a radical can lower the barrier greatly. Other reactions, as where H goes to an atom that isn't bonded to M, weren't searched, and may be easier or end lower. These products too may lie lower once they have moved further apart. The top is the path's highest saddle, and the barrier counts from the lowest minimum found before it, which is usually the intact molecule near the bond or bound to M. Its way through the film to that minimum isn't included, and may be the slower step. The potential also proposed other forms of the molecule and of the products near the path's two ends, and the ways between those and the path weren't followed. The energy of reaction is that of the products' lowest form found. Where the film relaxed lower once the gas was taken away, energies count from that. Rates are for one bond, by harmonic transition-state theory, with no tunnelling or back reaction. Only the molecule, M, X and X's own H vibrate, none more softly than 60 cm⁻¹. A prefactor goes with the barrier as given, and so holds the zero-point term. The rate at 1 bar is the rate once there times the chance that a molecule is there, in equilibrium with an ideal gas, and free energies have each gas at 1 bar. The film needn't last at these temperatures.", "search": "The cells have 328 such bonds. The potential searched 24 at random, and 24 more whose tops or products were their cell's lowest in a quicker look at the rest. At the random ones it found a saddle at 18, products that didn't last at 4, other bonds reacting too or instead at 1 and the molecule splitting at another bond first at 1. Those counts aren't DFT's. At each bond with a barrier the potential then tried eight more poses of the intact molecule, and any in which the film had moved far or settled was passed over. DFT relaxed the lowest if it looked likely to add at least 0.08 eV and a tenth to the barrier, beyond any lasting change of the film at the path's start. ", "summary_eV": {"the lowest top over the free gas": {"r²SCAN+rVV10": -0.7, "r²SCAN": -0.22, "rev-vdW-DF2": -0.35, "PBE0-D3(BJ)": -0.56}, "the barrier at the bond with the lowest top": {"r²SCAN+rVV10": 0.35, "r²SCAN": 0.36, "rev-vdW-DF2": 0.34, "PBE0-D3(BJ)": 0.41}, "the lowest energy of reaction": {"r²SCAN+rVV10": -1.5, "r²SCAN": -1.02, "rev-vdW-DF2": -1.2, "PBE0-D3(BJ)": -1.35, "note": "M and X stay bonded."}, "a typical top over the free gas": {"r²SCAN+rVV10": 1.35, "r²SCAN": 1.86, "rev-vdW-DF2": 1.55, "PBE0-D3(BJ)": 1.53, "note": "It's over 3 bonds. M and X stay bonded at 3 of them."}, "a typical barrier": {"note": "None is given at a metal, where it would mostly measure dragging a bound molecule from another cation to a crowded bond."}, "a typical energy of reaction": {"r²SCAN+rVV10": 0.61, "r²SCAN": 1.12, "rev-vdW-DF2": 0.83, "PBE0-D3(BJ)": 0.79, "note": "It's over 3 bonds. M and X stay bonded at 3 of them."}}, "methods_agree_on": {"the sign of the lowest energy of reaction": true, "the sign of a typical energy of reaction": true, "the order of the bonds' tops": true, "the order of their energies of reaction": true}, "bonds": [{"cell": 1, "atoms_M_and_X": [3, 88], "chosen_for": "being typical", "outcome": "The path has one saddle. The barrier counts from another minimum of the molecule's, which lies 0.79 eV under the path's start. M and X stay bonded in the products.", "over_the_free_gas_and_the_bare_film_eV": {"before the top": {"r²SCAN+rVV10": 0.25, "r²SCAN": 0.76, "rev-vdW-DF2": 0.56, "PBE0-D3(BJ)": 0.37}, "top": {"r²SCAN+rVV10": 1.36, "r²SCAN": 1.88, "rev-vdW-DF2": 1.58, "PBE0-D3(BJ)": 1.56}, "products": {"r²SCAN+rVV10": 1.24, "r²SCAN": 1.77, "rev-vdW-DF2": 1.44, "PBE0-D3(BJ)": 1.48}}, "barrier_eV": {"r²SCAN+rVV10": 1.11, "r²SCAN": 1.12, "rev-vdW-DF2": 1.02, "PBE0-D3(BJ)": 1.19}, "r²SCAN+rVV10": {"zero-point_energies_to_add_eV": {"before the top": 0.17, "top": 0.1, "products": 0.13}, "top's_imaginary_wavenumber_with_the_rest_of_the_film_held_per_cm": 491, "bare_film": {"M's_neighbours_Å": "O 2.05, O 2.07, O 2.10, O 2.11, O 2.11, O 2.21", "X's_neighbours_Å": "Si 1.63, Hf 2.11, Hf 2.37", "angles_at_X_from_M_degrees": [92, 135], "distances_Å": {"M–X": 2.11}, "Bader_charges": {"M": 2.69, "X": -1.49}, "gap_at_Γ_eV": {"r²SCAN+rVV10": 4.64, "PBE0-D3(BJ)": 6.57}}, "before the top": {"distances_Å": {"M–X": 2.08, "M–Y": 2.21, "Y–H": 0.98, "X–H": 2.79}, "Bader_charges": {"M": 2.69, "X": -1.49, "Y": -1.22, "H": 0.66}, "Y's_neighbours_Å": "H 0.98, C 1.43, Hf 2.21", "gap_at_Γ_eV": {"r²SCAN+rVV10": 4.79, "PBE0-D3(BJ)": 6.7}}, "top": {"distances_Å": {"M–X": 2.45, "M–Y": 2.23, "Y–H": 1.72, "X–H": 0.98}, "Bader_charges": {"M": 2.67, "X": -1.46, "Y": -1.27, "H": 0.67}, "other_bonds_changed": {"made": {"Hf–O(Y)": 1}}, "gap_at_Γ_eV": {"r²SCAN+rVV10": 4.22, "PBE0-D3(BJ)": 6.14}}, "products": {"distances_Å": {"M–X": 2.38, "M–Y": 2.22, "Y–H": 2.29, "X–H": 0.98}, "Bader_charges": {"M": 2.66, "X": -1.44, "Y": -1.26, "H": 0.64}, "Y's_neighbours_Å": "C 1.42, Hf 2.22, Hf 2.22, Hf 2.75", "other_bonds_changed": {"made": {"Hf–O(Y)": 1}}, "gap_at_Γ_eV": {"r²SCAN+rVV10": 4.4, "PBE0-D3(BJ)": 6.31}}, "atoms_about_M_at_the_top_Å": "Hf(M) 0.00 0.00 0.00; O -0.53 -0.35 1.91; O 1.21 -1.69 -0.23; O 0.14 2.09 0.00; O -1.36 -1.65 -0.29; O(Y) -0.53 -0.42 -2.12; O 2.01 0.74 0.78; O(X) 1.61 0.66 -1.73; H(H) 0.90 0.51 -2.37; H -0.94 1.60 -1.99; O -2.63 0.76 -0.27; C -0.95 0.81 -2.74; Hf -0.07 -2.52 -1.78; Hf 2.20 2.51 -0.51; H -0.29 1.09 -3.57; H -1.96 0.73 -3.13; Si 3.16 0.21 -2.25; O 1.75 -1.98 -3.10; O 1.16 3.40 -2.11; O 3.87 -0.89 -1.28; O 3.83 1.56 -1.61; O 0.43 -0.45 -4.81; O 2.97 0.09 -3.86; Si 1.88 -1.03 -4.41", "rates": {"25 °C": {"log10_prefactor_per_s": 14.1, "log10_rate_once_there_per_s": -4.7, "log10_rate_at_1_bar_per_s": -21.7, "its_range_over_the_methods": [-30.6, -21.7], "free_energy_of_reaction_eV": 1.95}, "400 °C": {"log10_prefactor_per_s": 13.7, "log10_rate_once_there_per_s": 5.4, "log10_rate_at_1_bar_per_s": -8.0, "its_range_over_the_methods": [-11.9, -8.0], "free_energy_of_reaction_eV": 2.73}, "900 °C": {"log10_prefactor_per_s": 13.6, "log10_rate_once_there_per_s": 8.8, "log10_rate_at_1_bar_per_s": -3.1, "its_range_over_the_methods": [-5.4, -3.1], "free_energy_of_reaction_eV": 3.73}}}}, {"cell": 2, "atoms_M_and_X": [12, 54], "chosen_for": "low products", "outcome": "The path has one saddle. M and X stay bonded in the products.", "over_the_free_gas_and_the_bare_film_eV": {"before the top": {"r²SCAN+rVV10": -0.5, "r²SCAN": -0.02, "rev-vdW-DF2": -0.25, "PBE0-D3(BJ)": -0.35}, "top": {"r²SCAN+rVV10": -0.15, "r²SCAN": 0.33, "rev-vdW-DF2": 0.06, "PBE0-D3(BJ)": 0.03}, "products": {"r²SCAN+rVV10": -1.5, "r²SCAN": -1.02, "rev-vdW-DF2": -1.2, "PBE0-D3(BJ)": -1.35}}, "barrier_eV": {"r²SCAN+rVV10": 0.35, "r²SCAN": 0.35, "rev-vdW-DF2": 0.3, "PBE0-D3(BJ)": 0.38}, "r²SCAN+rVV10": {"zero-point_energies_to_add_eV": {"before the top": 0.14, "top": 0.02, "products": 0.1}, "top's_imaginary_wavenumber_with_the_rest_of_the_film_held_per_cm": 791, "bare_film": {"M's_neighbours_Å": "O 1.87, O 1.95, O 2.03, O 2.09, O 2.58, O 2.59", "X's_neighbours_Å": "Hf 1.87, Hf 2.01", "angles_at_X_from_M_degrees": [149], "distances_Å": {"M–X": 1.87}, "Bader_charges": {"M": 2.62, "X": -1.22}, "gap_at_Γ_eV": {"r²SCAN+rVV10": 4.76, "PBE0-D3(BJ)": 6.71}}, "before the top": {"distances_Å": {"M–X": 1.92, "M–Y": 2.2, "Y–H": 1.0, "X–H": 2.38}, "Bader_charges": {"M": 2.64, "X": -1.24, "Y": -1.23, "H": 0.65}, "Y's_neighbours_Å": "H 1.00, C 1.48, Hf 2.20, Hf 2.57", "other_bonds_changed": {"made": {"Hf–O(X)": 1, "Hf–O(Y)": 1}, "parted": {"Hf–O": 2, "Hf–O(X)": 1}}, "gap_at_Γ_eV": {"r²SCAN+rVV10": 4.62, "PBE0-D3(BJ)": 6.56}}, "top": {"distances_Å": {"M–X": 2.0, "M–Y": 2.2, "Y–H": 1.11, "X–H": 1.4}, "Bader_charges": {"M": 2.65, "X": -1.26, "Y": -1.24, "H": 0.62}, "other_bonds_changed": {"made": {"Hf–O(X)": 1, "Hf–O(Y)": 1}, "parted": {"Hf–O": 1, "Hf–O(X)": 1}}, "gap_at_Γ_eV": {"r²SCAN+rVV10": 4.63, "PBE0-D3(BJ)": 6.57}}, "products": {"distances_Å": {"M–X": 2.1, "M–Y": 1.99, "Y–H": 3.54, "X–H": 0.97}, "Bader_charges": {"M": 2.67, "X": -1.31, "Y": -1.21, "H": 0.64}, "Y's_neighbours_Å": "C 1.47, Hf 1.99, Hf 2.26", "other_bonds_changed": {"made": {"Hf–O(X)": 1, "Hf–O(Y)": 1}, "parted": {"Hf–O": 1, "Hf–O(X)": 1}}, "gap_at_Γ_eV": {"r²SCAN+rVV10": 4.71, "PBE0-D3(BJ)": 6.66}}, "atoms_about_M_at_the_top_Å": "Hf(M) 0.00 0.00 0.00; O -1.32 -0.93 1.04; O(X) 0.89 -1.57 -0.86; O -0.20 0.89 -1.82; O 0.65 1.87 0.54; H(H) 1.91 -0.95 -0.13; O(Y) 1.97 -0.45 0.86; C 2.89 0.65 1.22; H 3.07 1.25 0.33; H 2.38 1.23 1.98; Hf 1.02 -3.65 -0.89; O 1.02 -3.60 1.19; H 3.81 0.22 1.59; Hf 2.72 -2.54 1.84; O 3.99 -0.54 -1.28; O 3.08 -2.95 -0.40; O -0.30 -3.60 -2.34; O 2.37 -1.41 3.36; Si 4.31 -1.84 -0.38; O 4.46 -1.68 1.19", "rates": {"25 °C": {"log10_prefactor_per_s": 14.7, "log10_rate_once_there_per_s": 8.9, "log10_rate_at_1_bar_per_s": 5.2, "its_range_over_the_methods": [-2.9, 5.2], "free_energy_of_reaction_eV": -0.83}, "400 °C": {"log10_prefactor_per_s": 13.8, "log10_rate_once_there_per_s": 11.2, "log10_rate_at_1_bar_per_s": 3.9, "its_range_over_the_methods": [0.3, 3.9], "free_energy_of_reaction_eV": -0.1}, "900 °C": {"log10_prefactor_per_s": 13.5, "log10_rate_once_there_per_s": 12.1, "log10_rate_at_1_bar_per_s": 3.7, "its_range_over_the_methods": [1.6, 3.7], "free_energy_of_reaction_eV": 0.82}}}}, {"cell": 2, "atoms_M_and_X": [13, 65], "chosen_for": "being typical", "outcome": "The path has one saddle. The barrier counts from another minimum of the molecule's, which lies 0.77 eV under the path's start. The molecule rests on another atom than M, and the barrier includes its move from there, where it may split more easily. M and X stay bonded in the products.", "over_the_free_gas_and_the_bare_film_eV": {"before the top": {"r²SCAN+rVV10": -0.2, "r²SCAN": 0.31, "rev-vdW-DF2": -0.01, "PBE0-D3(BJ)": 0.0}, "top": {"r²SCAN+rVV10": 0.85, "r²SCAN": 1.36, "rev-vdW-DF2": 1.1, "PBE0-D3(BJ)": 0.97}, "products": {"r²SCAN+rVV10": 0.42, "r²SCAN": 0.94, "rev-vdW-DF2": 0.71, "PBE0-D3(BJ)": 0.52}}, "barrier_eV": {"r²SCAN+rVV10": 1.04, "r²SCAN": 1.05, "rev-vdW-DF2": 1.11, "PBE0-D3(BJ)": 0.97}, "r²SCAN+rVV10": {"zero-point_energies_to_add_eV": {"before the top": 0.13, "top": 0.03, "products": 0.15}, "top's_imaginary_wavenumber_with_the_rest_of_the_film_held_per_cm": 533, "bare_film": {"M's_neighbours_Å": "O 1.95, O 1.99, O 2.02, O 2.16, O 2.19, O 2.46", "X's_neighbours_Å": "Hf 2.02, Hf 2.16, Hf 2.28", "angles_at_X_from_M_degrees": [113, 147], "distances_Å": {"M–X": 2.02}, "Bader_charges": {"M": 2.65, "X": -1.32}, "gap_at_Γ_eV": {"r²SCAN+rVV10": 4.76, "PBE0-D3(BJ)": 6.71}}, "before the top": {"distances_Å": {"M–X": 2.0, "M–Y": 5.21, "Y–H": 1.02, "X–H": 4.77}, "Bader_charges": {"M": 2.65, "X": -1.31, "Y": -1.23, "H": 0.67}, "Y's_neighbours_Å": "H 1.02, C 1.47, Hf 2.32, Hf 2.41", "other_bonds_changed": {"made": {"Hf–O(Y)": 2}, "parted": {"Hf–O": 1}}, "gap_at_Γ_eV": {"r²SCAN+rVV10": 4.64, "PBE0-D3(BJ)": 6.55}}, "top": {"distances_Å": {"M–X": 2.31, "M–Y": 2.11, "Y–H": 1.26, "X–H": 1.15}, "Bader_charges": {"M": 2.66, "X": -1.35, "Y": -1.22, "H": 0.62}, "other_bonds_changed": {"made": {"Hf–O": 1}}, "gap_at_Γ_eV": {"r²SCAN+rVV10": 4.87, "PBE0-D3(BJ)": 6.81}}, "products": {"distances_Å": {"M–X": 2.42, "M–Y": 1.95, "Y–H": 2.39, "X–H": 0.99}, "Bader_charges": {"M": 2.64, "X": -1.35, "Y": -1.21, "H": 0.64}, "Y's_neighbours_Å": "C 1.40, Hf 1.95", "other_bonds_changed": {"made": {"Hf–O": 1}, "parted": {"Hf(M)–O": 1}}, "gap_at_Γ_eV": {"r²SCAN+rVV10": 4.53, "PBE0-D3(BJ)": 6.46}}, "atoms_about_M_at_the_top_Å": "Hf(M) 0.00 0.00 0.00; O 0.08 1.81 -0.63; O 1.12 -0.66 -1.52; O(Y) 1.23 0.64 1.59; O -1.50 0.35 1.47; O -2.01 -0.01 -0.91; H(H) 1.02 -0.57 1.89; O(X) 0.87 -1.61 1.42; O -1.47 -2.39 0.44; C 1.19 1.67 2.57; H 0.20 1.82 2.97; H 1.53 2.59 2.14; O -0.27 -0.15 3.79; Hf 0.03 -3.62 1.40; H 1.87 1.40 3.39; O 1.92 -3.63 0.36; Hf 2.88 -2.31 2.01; O 3.60 2.19 1.67; O 1.64 -3.71 2.81; O 2.51 -1.74 4.07", "rates": {"25 °C": {"log10_prefactor_per_s": 14.3, "log10_rate_once_there_per_s": -3.3, "log10_rate_at_1_bar_per_s": -11.9, "its_range_over_the_methods": [-20.6, -11.9], "free_energy_of_reaction_eV": 1.15}, "400 °C": {"log10_prefactor_per_s": 13.6, "log10_rate_once_there_per_s": 5.7, "log10_rate_at_1_bar_per_s": -3.9, "its_range_over_the_methods": [-7.7, -3.9], "free_energy_of_reaction_eV": 1.93}, "900 °C": {"log10_prefactor_per_s": 13.4, "log10_rate_once_there_per_s": 8.9, "log10_rate_at_1_bar_per_s": -0.9, "its_range_over_the_methods": [-3.1, -0.9], "free_energy_of_reaction_eV": 2.94}}}}, {"cell": 3, "atoms_M_and_X": [2, 65], "chosen_for": "being typical", "outcome": "The path has one saddle. The barrier counts from another minimum of the molecule's, which lies 0.64 eV under the path's start. The molecule rests on another atom than M, and the barrier includes its move from there, where it may split more easily. M and X stay bonded in the products.", "over_the_free_gas_and_the_bare_film_eV": {"before the top": {"r²SCAN+rVV10": -1.12, "r²SCAN": -0.66, "rev-vdW-DF2": -0.89, "PBE0-D3(BJ)": -1.02}, "top": {"r²SCAN+rVV10": 1.83, "r²SCAN": 2.33, "rev-vdW-DF2": 1.98, "PBE0-D3(BJ)": 2.05}, "products": {"r²SCAN+rVV10": 0.17, "r²SCAN": 0.66, "rev-vdW-DF2": 0.35, "PBE0-D3(BJ)": 0.36}}, "barrier_eV": {"r²SCAN+rVV10": 2.95, "r²SCAN": 2.99, "rev-vdW-DF2": 2.87, "PBE0-D3(BJ)": 3.07}, "r²SCAN+rVV10": {"zero-point_energies_to_add_eV": {"before the top": 0.09, "top": -0.01, "products": 0.09}, "top's_imaginary_wavenumber_with_the_rest_of_the_film_held_per_cm": 1404, "bare_film": {"M's_neighbours_Å": "O 1.98, O 2.02, O 2.02, O 2.17, O 2.19, O 2.30, O 2.37", "X's_neighbours_Å": "Si 1.63, Hf 2.19, Hf 2.26", "angles_at_X_from_M_degrees": [87, 136], "distances_Å": {"M–X": 2.19}, "Bader_charges": {"M": 2.65, "X": -1.53}, "gap_at_Γ_eV": {"r²SCAN+rVV10": 4.79, "PBE0-D3(BJ)": 6.72}}, "before the top": {"distances_Å": {"M–X": 2.18, "M–Y": 5.6, "Y–H": 0.98, "X–H": 7.06}, "Bader_charges": {"M": 2.65, "X": -1.52, "Y": -1.24, "H": 0.66}, "Y's_neighbours_Å": "H 0.98, C 1.44, Hf 2.30", "other_bonds_changed": {"made": {"Hf–O(Y)": 1}}, "gap_at_Γ_eV": {"r²SCAN+rVV10": 4.84, "PBE0-D3(BJ)": 6.81}}, "top": {"distances_Å": {"M–X": 2.39, "M–Y": 2.18, "Y–H": 1.31, "X–H": 1.27}, "Bader_charges": {"M": 2.6, "X": -1.48, "Y": -1.2, "H": 0.59}, "other_bonds_changed": {"made": {"Hf–O": 2, "Hf–O(Y)": 1}, "parted": {"Hf(M)–O": 1}}, "gap_at_Γ_eV": {"r²SCAN+rVV10": 4.87, "PBE0-D3(BJ)": 6.81}}, "products": {"distances_Å": {"M–X": 2.67, "M–Y": 2.08, "Y–H": 2.97, "X–H": 1.01}, "Bader_charges": {"M": 2.6, "X": -1.49, "Y": -1.22, "H": 0.64}, "Y's_neighbours_Å": "C 1.43, Hf 2.08, Hf 2.14", "other_bonds_changed": {"made": {"Hf–O": 2, "Hf–O(Y)": 1}, "parted": {"Hf(M)–O": 1}}, "gap_at_Γ_eV": {"r²SCAN+rVV10": 4.65, "PBE0-D3(BJ)": 6.59}}, "atoms_about_M_at_the_top_Å": "Hf(M) 0.00 0.00 0.00; O -1.89 -0.08 -0.38; O 0.93 0.68 -1.67; O -0.20 -1.77 0.97; O(Y) 0.13 -1.49 -1.58; O 0.08 0.46 2.14; H(H) 1.30 -1.46 -1.00; O 1.23 1.78 0.40; O(X) 2.10 -1.14 -0.07; Si 1.00 1.79 2.00; C -0.83 -2.60 -1.67; H -0.96 -3.08 -0.71; H -1.77 -2.15 -2.00; Hf 0.34 -0.17 -3.43; Hf 1.33 -3.08 0.90; Si 3.69 -0.55 0.17; O 1.66 -3.49 -1.13; H -0.49 -3.30 -2.43; O 4.00 0.60 -0.95; O -1.46 -0.74 -3.90; O 3.93 0.03 1.64; O 1.58 -1.93 -3.62; Si 2.25 -2.98 -2.58; O 3.21 -2.90 1.83; O 3.71 -2.33 -2.33; O 4.81 -1.71 -0.11", "rates": {"25 °C": {"log10_prefactor_per_s": 13.9, "log10_rate_once_there_per_s": -36.0, "log10_rate_at_1_bar_per_s": -36.0, "its_range_over_the_methods": [-38.0, -34.7], "free_energy_of_reaction_eV": 0.84}, "400 °C": {"log10_prefactor_per_s": 12.8, "log10_rate_once_there_per_s": -9.3, "log10_rate_at_1_bar_per_s": -10.9, "its_range_over_the_methods": [-14.6, -10.9], "free_energy_of_reaction_eV": 1.59}, "900 °C": {"log10_prefactor_per_s": 12.5, "log10_rate_once_there_per_s": -0.2, "log10_rate_at_1_bar_per_s": -4.8, "its_range_over_the_methods": [-7.0, -4.8], "free_energy_of_reaction_eV": 2.56}}}}, {"cell": 3, "atoms_M_and_X": [16, 32], "chosen_for": "a low top", "outcome": "The path has one saddle. The barrier counts from another minimum of the molecule's, which lies 0.31 eV under the path's start. The molecule rests on another atom than M, and the barrier includes its move from there, where it may split more easily.", "over_the_free_gas_and_the_bare_film_eV": {"before the top": {"r²SCAN+rVV10": -1.06, "r²SCAN": -0.58, "rev-vdW-DF2": -0.7, "PBE0-D3(BJ)": -0.97}, "top": {"r²SCAN+rVV10": -0.7, "r²SCAN": -0.22, "rev-vdW-DF2": -0.35, "PBE0-D3(BJ)": -0.56}, "products": {"r²SCAN+rVV10": -1.11, "r²SCAN": -0.62, "rev-vdW-DF2": -0.77, "PBE0-D3(BJ)": -0.96}}, "barrier_eV": {"r²SCAN+rVV10": 0.35, "r²SCAN": 0.36, "rev-vdW-DF2": 0.34, "PBE0-D3(BJ)": 0.41}, "r²SCAN+rVV10": {"zero-point_energies_to_add_eV": {"before the top": 0.14, "top": 0.01, "products": 0.09}, "top's_imaginary_wavenumber_with_the_rest_of_the_film_held_per_cm": 157, "bare_film": {"M's_neighbours_Å": "O 1.96, O 1.98, O 2.00, O 2.07, O 2.33, O 2.52", "X's_neighbours_Å": "Si 1.64, Hf 2.00", "angles_at_X_from_M_degrees": [164], "distances_Å": {"M–X": 2.0}, "Bader_charges": {"M": 2.65, "X": -1.49}, "gap_at_Γ_eV": {"r²SCAN+rVV10": 4.79, "PBE0-D3(BJ)": 6.72}}, "before the top": {"distances_Å": {"M–X": 2.01, "M–Y": 3.56, "Y–H": 0.99, "X–H": 4.1}, "Bader_charges": {"M": 2.66, "X": -1.49, "Y": -1.26, "H": 0.68}, "Y's_neighbours_Å": "H 0.99, C 1.44, Hf 2.20", "other_bonds_changed": {"made": {"Hf–O(Y)": 1}}, "gap_at_Γ_eV": {"r²SCAN+rVV10": 4.85, "PBE0-D3(BJ)": 6.79}}, "top": {"distances_Å": {"M–X": 2.24, "M–Y": 2.29, "Y–H": 1.13, "X–H": 1.3}, "Bader_charges": {"M": 2.67, "X": -1.5, "Y": -1.24, "H": 0.63}, "other_bonds_changed": {"made": {"Hf–O(Y)": 1}, "parted": {"Hf–O": 1}}, "gap_at_Γ_eV": {"r²SCAN+rVV10": 4.9, "PBE0-D3(BJ)": 6.83}}, "products": {"distances_Å": {"M–X": 2.51, "M–Y": 2.1, "Y–H": 2.58, "X–H": 0.98}, "Bader_charges": {"M": 2.66, "X": -1.45, "Y": -1.24, "H": 0.63}, "Y's_neighbours_Å": "C 1.41, Hf 2.10, Hf 2.22", "other_bonds_changed": {"made": {"Hf–O(Y)": 1}, "parted": {"Hf–O": 1}}, "gap_at_Γ_eV": {"r²SCAN+rVV10": 4.84, "PBE0-D3(BJ)": 6.8}}, "atoms_about_M_at_the_top_Å": "Hf(M) 0.00 0.00 0.00; O -0.87 1.16 1.32; O 1.67 1.03 0.00; O -1.93 -0.31 -0.78; O(X) 1.21 -1.79 0.61; H(H) -0.04 -2.09 0.83; O -0.38 1.46 -1.69; O(Y) -1.07 -1.71 1.09; O 0.49 -1.08 -2.21; C -1.11 -1.92 2.50; H -0.20 -1.56 2.98; O -1.38 -2.83 -1.43; Hf -3.03 -2.01 -0.26; H -1.94 -1.37 2.94; Si 2.22 -2.82 1.42; H -1.11 -3.01 2.67; O 2.45 -2.23 2.92; O -3.94 -1.84 1.49; O -2.49 -3.87 0.78; O 3.68 -2.83 0.61; O 1.69 -4.31 1.51", "rates": {"25 °C": {"log10_prefactor_per_s": 14.9, "log10_rate_once_there_per_s": 8.9, "log10_rate_at_1_bar_per_s": 8.9, "its_range_over_the_methods": [6.6, 8.9], "free_energy_of_reaction_eV": -0.45}, "400 °C": {"log10_prefactor_per_s": 13.8, "log10_rate_once_there_per_s": 11.1, "log10_rate_at_1_bar_per_s": 8.1, "its_range_over_the_methods": [4.5, 8.1], "free_energy_of_reaction_eV": 0.28}, "900 °C": {"log10_prefactor_per_s": 13.5, "log10_rate_once_there_per_s": 12.0, "log10_rate_at_1_bar_per_s": 6.0, "its_range_over_the_methods": [4.0, 6.0], "free_energy_of_reaction_eV": 1.21}}}}, {"cell": 3, "atoms_M_and_X": [16, 71], "chosen_for": "a low top", "outcome": "The path has one saddle. The barrier counts from another minimum of the molecule's, which lies 0.05 eV under the path's start. That minimum was found close by in another search, which may not be among these runs. The molecule rests on another atom than M, and the barrier includes its move from there, where it may split more easily. The products' lowest form is 0.62 eV under the path's own end. M and X stay bonded in the products.", "over_the_free_gas_and_the_bare_film_eV": {"before the top": {"r²SCAN+rVV10": -1.06, "r²SCAN": -0.58, "rev-vdW-DF2": -0.7, "PBE0-D3(BJ)": -0.97}, "top": {"r²SCAN+rVV10": -0.63, "r²SCAN": -0.14, "rev-vdW-DF2": -0.32, "PBE0-D3(BJ)": -0.43}, "products": {"r²SCAN+rVV10": -1.29, "r²SCAN": -0.79, "rev-vdW-DF2": -1.01, "PBE0-D3(BJ)": -1.07}}, "barrier_eV": {"r²SCAN+rVV10": 0.43, "r²SCAN": 0.44, "rev-vdW-DF2": 0.38, "PBE0-D3(BJ)": 0.54}, "r²SCAN+rVV10": {"zero-point_energies_to_add_eV": {"before the top": 0.14, "top": 0.0, "products": 0.09}, "top's_imaginary_wavenumber_with_the_rest_of_the_film_held_per_cm": 169, "bare_film": {"M's_neighbours_Å": "O 1.96, O 1.98, O 2.00, O 2.07, O 2.33, O 2.52", "X's_neighbours_Å": "Si 1.60, Hf 1.98", "angles_at_X_from_M_degrees": [142], "distances_Å": {"M–X": 1.98}, "Bader_charges": {"M": 2.65, "X": -1.46}, "gap_at_Γ_eV": {"r²SCAN+rVV10": 4.79, "PBE0-D3(BJ)": 6.72}}, "before the top": {"distances_Å": {"M–X": 2.0, "M–Y": 3.56, "Y–H": 0.99, "X–H": 2.59}, "Bader_charges": {"M": 2.66, "X": -1.47, "Y": -1.26, "H": 0.68}, "Y's_neighbours_Å": "H 0.99, C 1.44, Hf 2.20", "other_bonds_changed": {"made": {"Hf–O(Y)": 1}}, "gap_at_Γ_eV": {"r²SCAN+rVV10": 4.85, "PBE0-D3(BJ)": 6.79}}, "top": {"distances_Å": {"M–X": 2.26, "M–Y": 2.25, "Y–H": 1.25, "X–H": 1.17}, "Bader_charges": {"M": 2.67, "X": -1.48, "Y": -1.23, "H": 0.63}, "other_bonds_changed": {"made": {"Hf–O(Y)": 1}, "parted": {"Hf–O": 1}}, "gap_at_Γ_eV": {"r²SCAN+rVV10": 4.94, "PBE0-D3(BJ)": 6.88}}, "products": {"distances_Å": {"M–X": 2.34, "M–Y": 2.08, "Y–H": 3.73, "X–H": 1.0}, "Bader_charges": {"M": 2.67, "X": -1.48, "Y": -1.23, "H": 0.68}, "Y's_neighbours_Å": "C 1.41, Hf 2.08, Hf 2.24", "other_bonds_changed": {"made": {"Hf–O(Y)": 1}, "parted": {"Hf–O": 1}}, "gap_at_Γ_eV": {"r²SCAN+rVV10": 4.87, "PBE0-D3(BJ)": 6.82}}, "atoms_about_M_at_the_top_Å": "Hf(M) 0.00 0.00 0.00; O 1.46 1.31 0.12; O 1.19 -1.46 0.67; O -2.01 -0.03 -0.67; H(H) -1.45 0.14 1.67; O(Y) -1.41 -1.07 1.39; O(X) -1.11 1.26 1.51; O 0.36 -0.80 -2.08; O -0.52 1.76 -1.70; C -1.05 -1.79 2.57; H -0.19 -1.33 3.06; Hf -3.16 -1.67 -0.07; H -0.81 -2.83 2.34; Si -2.44 2.08 1.97; H -1.86 -1.67 3.32; O -3.49 2.49 0.79; O -3.22 0.98 2.86; O -2.61 -3.50 0.94; O -4.16 -1.55 1.64; O -2.14 3.46 2.73", "rates": {"25 °C": {"log10_prefactor_per_s": 14.8, "log10_rate_once_there_per_s": 7.6, "log10_rate_at_1_bar_per_s": 7.6, "its_range_over_the_methods": [5.2, 8.0], "free_energy_of_reaction_eV": -0.64}, "400 °C": {"log10_prefactor_per_s": 13.7, "log10_rate_once_there_per_s": 10.5, "log10_rate_at_1_bar_per_s": 7.4, "its_range_over_the_methods": [3.7, 7.4], "free_energy_of_reaction_eV": 0.11}, "900 °C": {"log10_prefactor_per_s": 13.3, "log10_rate_once_there_per_s": 11.5, "log10_rate_at_1_bar_per_s": 5.6, "its_range_over_the_methods": [3.5, 5.6], "free_energy_of_reaction_eV": 1.06}}}, "doubts": ["Some of these results are doubtful; see the notes after them."], "notes_on_the_results": {"doubts": ["The path's own end is only 0.04 eV under its top, so the way on to the products' lowest form may pass higher."]}}], "run_times": ["r²SCAN+rVV10 relaxation of the film alone, in VASP, 3 runs (108 atoms): 361 to 947 s each on 16 vCPUs (AMD EPYC).", "a search for the reaction's paths with the learned potential PET-MAD and D3(BJ), 3 runs (114 atoms): 5,330 to 9,139 s each on 8 vCPUs (AMD EPYC).", "r²SCAN+rVV10 search for the saddle and its two sides, in VASP, with the learned potential PET-MAD choosing the steps, 6 runs (114 atoms): 1,800 to 3,167 s each on 16 vCPUs (AMD EPYC, Intel Xeon).", "r²SCAN+rVV10 relaxation of the products, in VASP, with the learned potential PET-MAD choosing the steps, 6 runs (114 atoms): 375 to 589 s each on 16 vCPUs (AMD EPYC, Intel Xeon).", "r²SCAN+rVV10 relaxation of the film once the gas is taken out, in VASP, with the learned potential PET-MAD choosing the steps, 7 runs (108 atoms): 245 to 1,700 s each on 16 vCPUs (AMD EPYC, Intel Xeon).", "a search for the molecule's other poses with the learned potential PET-MAD and D3(BJ), 6 runs (114 atoms): 100 to 209 s each on 4 vCPUs (AMD EPYC, Intel Xeon).", "single points in r²SCAN+rVV10, then rev-vdW-DF2, then r²SCAN, then PBE0-D3(BJ), in VASP, 21 runs (6 to 114 atoms): 226 to 3,683 s each on 16 vCPUs (AMD EPYC, Intel Xeon).", "r²SCAN+rVV10 vibrations of the reacting atoms, by finite differences, in VASP, 24 runs (108 to 114 atoms): 743 to 5,251 s each on 16 vCPUs (AMD EPYC, Intel Xeon).", "r²SCAN+rVV10 single points with no spin, opposed spins and as a triplet, in VASP, 12 runs (114 atoms): 1,232 to 5,819 s each on 16 vCPUs (AMD EPYC, Intel Xeon).", "r²SCAN+rVV10 relaxation of the intact molecule, in VASP, with the learned potential PET-MAD choosing the steps (114 atoms): 248 s on 16 vCPUs (AMD EPYC).", "r²SCAN+rVV10 relaxation and vibrations of the free gas, in VASP (6 atoms): 964 s on 16 vCPUs (AMD EPYC)."]}